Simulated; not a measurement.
{"formula": "Sc2CF2", "space_group": "P-3m1", "property": "refractive index and optical absorption", "method": {"name": "r²SCAN+rVV10 by independent particles, moved to HSE06's gap, without excitons, local fields, phonons or spin–orbit coupling", "program": "dft", "known_error": "In our tests on 54 crystals with direct gaps over 1.2 eV, it missed the refractive index measured below the gap by 3% on average, while Abbe numbers were about a quarter too high, and absorption near the edge was often only half the measured."}, "notes": ["The onsets share the error of HSE06's gap. In our tests on 150 semiconductors to which it gave 1 to 4 eV, HSE06 missed the measured gap by 0.3 eV on average, and was up to about 1 eV too narrow in ionic ones.", "The remaining notes are on the crystal's structure and ground state.", "The gap in r²SCAN+rVV10 is typically 20 to 30% too narrow, by our tests."], "values": {"refractive_index_at_long_wavelengths": 2.55, "electronic_permittivity": 6.5, "refractive_index_at_589_nm": 2.99, "refractive_index_at_589_nm_by_polarisation": {"across c": 3.22, "along c": 2.49}, "birefringence_at_long_wavelengths": 0.34, "birefringence_at_589_nm": 0.734, "abbe_number": null, "onset_of_direct_absorption_at_1_per_μm_eV": 2.38, "onset_above_band_gap_eV": 0.53, "onset_of_direct_absorption_at_10_per_μm_eV": 2.44, "direct_absorption_at_589_nm_per_μm": 0, "efficiency_of_an_ideal_solar_cell_0.5_μm_thick_by_direct_absorption_percent": 10.9}, "structure": {"cell": {"a": 3.302, "c": 6.435}, "sites": [["Sc", "2d", "1/3", "2/3", 0.1954], ["C", "1a", 0, 0, 0], ["F", "2d", "1/3", "2/3", 0.6367]], "relaxed_in": "r²SCAN+rVV10", "starting_structure": "a calculated one from the Open Quantum Materials Database"}, "ground_state": {"method": "r²SCAN+rVV10", "program": "dft", "energy_above_hull_meV_per_atom": 0, "magnetic_order": "none"}, "notes_on_the_results": {"notes": ["Every transition is moved up by 0.68 eV, which makes the least direct gap 2.38 eV, as in HSE06. The band gap in HSE06 is 1.85 eV, and without phonons nothing is absorbed between the two.", "The transition across r²SCAN+rVV10's least direct gap, at M, is allowed: its Kane energy 2|p|²/m is 1.34 eV, as a mean over polarisations (2.0 across c and 0.00 along c).", "Some polarisation reaches 1 per μm at 2.38 eV, and at 2.86 eV all of them do, a spread of 0.49 eV. By axis, it is first reached at 2.38 eV across c and 2.86 eV along c.", "Up to 9 eV, the mean ε₂, smoothed, has peaks of 7.2 at 2.8 eV, 13 at 6.6 eV and 5.2 at 8.8 eV.", "The mean index rises by 0.7051 from 656 to 486 nm, for an Abbe number of 2.8, which doesn't count, since the crystal absorbs at or near those wavelengths.", "Sunlight (AM1.5G) offers 18.2 mA/cm² above the band gap of 1.85 eV, of which a film 500 nm thick on a mirror, with no reflection at its front, absorbs 7.8 by direct transitions. With only the radiative loss of a perfect absorber with that gap, a film's efficiency would be 10.9%. With so indirect a gap a real film also absorbs with a phonon's help, as silicon does, and could be far more efficient."]}, "run_times": {"this_property": ["HSE06 single point with band energies (5 atoms, 288 k-points, bands at 1 k-point): 14 s on 16 vCPUs (AMD EPYC).", "r²SCAN+rVV10 single point with independent-particle optics, 2 runs (5 atoms, 375 k-points): 4 s (1 k-point for the optics, 18 empty bands) and 57 s (25 empty bands) on 4 vCPUs (AMD EPYC).", "Together these used 7.8 vCPU-minutes."]}}